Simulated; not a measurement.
{"material": "amorphous Ti₀.₈Ta₀.₂O₂.₁ on Si", "family": "amorphous insulators on silicon, germanium and other cubic channels", "design": {"channel": "Si", "host": "Ti", "guest": "Ta", "share": 0.2, "nitrogen": 0}, "what": "one periodic stack of amorphous Ti₀.₈Ta₀.₂O₂.₁ and Si(001), with two interfaces", "formula": "Ta8Ti32O100Si88", "method": "A stack is periodic, with two abrupt interfaces on Si(001), and has no native oxide, interlayer, hydrogen or fixed charge. The insulator has just enough extra anions to take the electrons of the faces' cut bonds. The insulator was melted and quenched between the faces by the learned potential PET-MAD, with every mass set to 25 u, under restraints that keep the channel whole, its back bonds free of anions, the anions apart and the film unpolarised. Then r²SCAN relaxed it for up to about eight steps at one k-point, with the channel's inner planes held, and lined up the two sides by the potentials at their atoms. The insulator's edges are medians over 6 cells of the glass alone, which PET-MAD quenched and r²SCAN relaxed. They are from PBE0 with 1/ε∞ of exact exchange, in one snapshot of PET-MAD's zero-point and 300 K vibrations. The channel's edges are HSE06's at r²SCAN's lattice, with the valence edge raised as spin–orbit coupling raises r²SCAN's. The code is our DFT code, but for the channel's lattice and spin–orbit shift and the glass's ε∞, which are VASP's.", "check_against_measurements": {"summary": "This method failed its check, against internal photoemission from one group on 12 channels and photoemission from seven groups on silicon. Between channels, a change in the insulator's conduction edge over the channel's valence edge was 0.68 eV off (root mean square), where 0.5 was allowed and predicting no change gives 0.70. A change of insulator was 0.69 eV off for electrons, against 0.64, and 0.87 for holes, against 0.92. Without silica, both were about twice as far off as predicting no change. Against internal photoemission, the conduction edges of insulators other than silica lay 0.5 eV too low on silicon, on average, and 0.5 eV too high on germanium. Barriers for holes were 0.7 eV too high on average, and Al₂O₃'s and HfO₂'s on silicon 0.9 to 2.3 eV too high. Nine of the alloy channels weren't compared, SiGe among them. The channel's gap, which the barrier for electrons subtracts, is unchecked, as are the density, the permittivity and the bonds.", "properties": {}}, "caveats": ["The potential feels no long-range field, and it sets where the ions near the interface end up, and so the interface's dipole. Melting eight pairs again in r²SCAN moved their mean barriers by up to 0.7 eV, and the standard errors leave that out.", "A stack has a gap if r²SCAN gives it over 0.3 eV at its one k-point. The others are averaged in, and the mean is unsound if they are the majority.", "By our own rule, a cell is partly crystallised if its cations' strongest Bragg peak is over half a perfect crystal's. Glassy ones have 0.15 to 0.4 of it, and some lie between.", "The hybrid's gaps of these glasses can miss those of real films by about 2 eV either way. Silica's is 9.9 eV against a measured 8.9 (Afanas'ev and Stesmans, 2000)."], "against_photoemission": "This very pair wasn't compared. In the check's TiO₂ on Si, the barrier for holes is 1.13 eV above one group's measured value. This design may miss by another amount.", "this_stack": {"electron_barrier_ev": 0.796, "hole_barrier_ev": 2.954, "r2scan_gap_at_one_k_point_ev": 0.703}, "mean_of_all_stacks": {"electron_barrier_ev": 0.343, "hole_barrier_ev": 3.406, "percent_with_a_gap": 50.0}, "partly_crystallised": false, "strongest_bragg_peak_of_the_cations": 0.208, "mean_atom_of_the_channel_faces": {"bonds_to_insulator_anions": 1.938, "bonds_to_insulator_cations": 0.0, "bonds_along_the_face": 0.0, "share_with_under_four_bonds": 0.062}, "largest_force_left_ev_angstrom": 0.124, "quench_ps": 13.8, "structure_from_learned_potential": {"lattice_angstrom": [[10.88, 0.0, 0.0], [0.0, 10.88, 0.0], [0.0, 0.0, 34.247]], "sites_fractional": [["Si", 0.0472, 0.0519, 0.3986], ["Si", 0.253, 0.2503, 0.3874], ["Si", 0.9716, 0.4737, 0.3844], ["Si", 0.2472, 0.7845, 0.4004], ["Si", 0.4716, 0.976, 0.4018], ["Si", 0.7722, 0.272, 0.3963], ["Si", 0.4452, 0.4634, 0.402], ["Si", 0.7551, 0.7354, 0.3953], ["Si", 0.1272, 0.3764, 0.3514], ["Si", 0.3834, 0.1169, 0.3556], ["Si", 0.1269, 0.8931, 0.3564], ["Si", 0.3607, 0.627, 0.3634], ["Si", 0.614, 0.3775, 0.3621], ["Si", 0.8808, 0.1283, 0.3592], ["Si", 0.6235, 0.8733, 0.362], ["Si", 0.8727, 0.6272, 0.3512], ["Si", 0.9966, 0.2474, 0.3159], ["Si", 0.2539, 0.003, 0.3155], ["Si", 0.0062, 0.7573, 0.3174], ["Si", 0.2529, 0.5088, 0.317], ["Si", 0.5046, 0.2503, 0.3182], ["Si", 0.7498, 0.9989, 0.3205], ["Si", 0.4974, 0.7468, 0.3212], ["Si", 0.7409, 0.4937, 0.3176], ["Si", 0.125, 0.125, 0.278], ["Si", 0.375, 0.375, 0.278], ["Si", 0.125, 0.625, 0.278], ["Si", 0.375, 0.875, 0.278], ["Si", 0.625, 0.125, 0.278], ["Si", 0.875, 0.375, 0.278], ["Si", 0.625, 0.625, 0.278], ["Si", 0.875, 0.875, 0.278], ["Si", 0.0, 0.0, 0.2383], ["Si", 0.25, 0.25, 0.2383], ["Si", 0.0, 0.5, 0.2383], ["Si", 0.25, 0.75, 0.2383], ["Si", 0.5, 0.0, 0.2383], ["Si", 0.75, 0.25, 0.2383], ["Si", 0.5, 0.5, 0.2383], ["Si", 0.75, 0.75, 0.2383], ["Si", 0.125, 0.375, 0.1985], ["Si", 0.375, 0.125, 0.1985], ["Si", 0.125, 0.875, 0.1985], ["Si", 0.375, 0.625, 0.1985], ["Si", 0.625, 0.375, 0.1985], ["Si", 0.875, 0.125, 0.1985], ["Si", 0.625, 0.875, 0.1985], ["Si", 0.875, 0.625, 0.1985], ["Si", 0.0, 0.25, 0.1588], ["Si", 0.25, 0.0, 0.1588], ["Si", 0.0, 0.75, 0.1588], ["Si", 0.25, 0.5, 0.1588], ["Si", 0.5, 0.25, 0.1588], ["Si", 0.75, 0.0, 0.1588], ["Si", 0.5, 0.75, 0.1588], ["Si", 0.75, 0.5, 0.1588], ["Si", 0.125, 0.125, 0.1191], ["Si", 0.375, 0.375, 0.1191], ["Si", 0.125, 0.625, 0.1191], ["Si", 0.375, 0.875, 0.1191], ["Si", 0.625, 0.125, 0.1191], ["Si", 0.875, 0.375, 0.1191], ["Si", 0.625, 0.625, 0.1191], ["Si", 0.875, 0.875, 0.1191], ["Si", 0.9977, 0.0072, 0.0793], ["Si", 0.25, 0.2441, 0.0801], ["Si", 0.9973, 0.5053, 0.0793], ["Si", 0.2454, 0.7525, 0.0789], ["Si", 0.5018, 0.9991, 0.0781], ["Si", 0.7467, 0.2501, 0.0787], ["Si", 0.4985, 0.5038, 0.0793], ["Si", 0.7494, 0.7463, 0.078], ["Si", 0.12, 0.37, 0.0438], ["Si", 0.3726, 0.1222, 0.0385], ["Si", 0.1269, 0.8889, 0.04], ["Si", 0.3654, 0.6211, 0.0396], ["Si", 0.6237, 0.3796, 0.0397], ["Si", 0.8701, 0.1255, 0.0379], ["Si", 0.6212, 0.8662, 0.0376], ["Si", 0.8755, 0.626, 0.0359], ["Si", 0.9763, 0.2787, 0.0017], ["Si", 0.2706, 0.9813, 0.9951], ["Si", 0.9878, 0.7822, 0.0017], ["Si", 0.2616, 0.4655, 0.0032], ["Si", 0.4763, 0.2731, 0.0025], ["Si", 0.7702, 0.9712, 0.9999], ["Si", 0.468, 0.7603, 0.9988], ["Si", 0.7636, 0.4791, 0.9965], ["O", 0.4165, 0.9635, 0.5948], ["Ta", 0.0637, 0.0462, 0.6865], ["O", 0.0899, 0.4871, 0.8208], ["O", 0.9593, 0.5957, 0.9131], ["Ti", 0.6156, 0.5871, 0.4678], ["Ti", 0.4314, 0.1031, 0.706], ["Ti", 0.9241, 0.3262, 0.6521], ["O", 0.9982, 0.1787, 0.6551], ["O", 0.2458, 0.5476, 0.6045], ["Ti", 0.6268, 0.1891, 0.6571], ["O", 0.4894, 0.7293, 0.8782], ["Ti", 0.3195, 0.7465, 0.8687], ["O", 0.9541, 0.4371, 0.6099], ["O", 0.0893, 0.877, 0.7054], ["O", 0.1431, 0.6109, 0.743], ["O", 0.344, 0.3506, 0.4096], ["Ta", 0.8844, 0.5571, 0.5675], ["O", 0.8787, 0.7252, 0.6848], ["O", 0.3346, 0.4861, 0.7897], ["Ti", 0.4986, 0.5963, 0.7122], ["O", 0.6795, 0.9684, 0.8802], ["Ti", 0.6106, 0.5937, 0.5762], ["O", 0.9509, 0.7491, 0.7632], ["O", 0.4143, 0.9671, 0.6758], ["O", 0.6678, 0.6038, 0.7117], ["Ti", 0.6481, 0.11, 0.4713], ["Ti", 0.1854, 0.4925, 0.6995], ["Ti", 0.6593, 0.3906, 0.5199], ["O", 0.9181, 0.0165, 0.8443], ["O", 0.8788, 0.8749, 0.9865], ["O", 0.7292, 0.6033, 0.6225], ["O", 0.1596, 0.0022, 0.6414], ["Ti", 0.7953, 0.0945, 0.8699], ["O", 0.2631, 0.7111, 0.8196], ["Ti", 0.0229, 0.7305, 0.714], ["O", 0.8697, 0.7962, 0.4193], ["O", 0.4491, 0.7147, 0.7458], ["O", 0.1246, 0.4057, 0.6605], ["O", 0.7365, 0.4377, 0.5642], ["Ti", 0.9593, 0.2979, 0.7452], ["O", 0.0474, 0.1423, 0.7358], ["O", 0.1406, 0.1079, 0.8789], ["O", 0.4385, 0.2827, 0.8284], ["O", 0.7603, 0.29, 0.6499], ["Ti", 0.4807, 0.3004, 0.881], ["O", 0.6419, 0.7462, 0.4855], ["O", 0.263, 0.8912, 0.8836], ["O", 0.6594, 0.8737, 0.7279], ["Ti", 0.5272, 0.8562, 0.7597], ["Ta", 0.7251, 0.2637, 0.7916], ["O", 0.8872, 0.0018, 0.6938], ["O", 0.3391, 0.5475, 0.6793], ["O", 0.6252, 0.1009, 0.7031], ["O", 0.0332, 0.2309, 0.8064], ["O", 0.5207, 0.0455, 0.4404], ["Ti", 0.5846, 0.5952, 0.922], ["Ta", 0.7166, 0.6983, 0.6673], ["O", 0.8784, 0.3783, 0.4053], ["Ti", 0.9939, 0.8297, 0.4527], ["O", 0.7218, 0.4594, 0.4763], ["Ti", 0.3136, 0.0422, 0.9029], ["O", 0.6951, 0.5234, 0.9568], ["O", 0.4649, 0.2193, 0.6683], ["O", 0.9216, 0.3835, 0.7029], ["O", 0.0056, 0.657, 0.5942], ["Ta", 0.9291, 0.8572, 0.8048], ["O", 0.6189, 0.1992, 0.8894], ["O", 0.5081, 0.6898, 0.9591], ["O", 0.8076, 0.1955, 0.7462], ["O", 0.3633, 0.8753, 0.4131], ["O", 0.4785, 0.5172, 0.4445], ["O", 0.7318, 0.2016, 0.4353], ["O", 0.4411, 0.0029, 0.7572], ["O", 0.1472, 0.7581, 0.4353], ["O", 0.2421, 0.1235, 0.7984], ["O", 0.2987, 0.771, 0.6299], ["O", 0.0826, 0.9402, 0.8003], ["O", 0.0976, 0.6248, 0.6736], ["O", 0.885, 0.133, 0.9119], ["O", 0.6201, 0.3975, 0.791], ["O", 0.7626, 0.6816, 0.5503], ["O", 0.848, 0.5017, 0.8461], ["Ti", 0.3107, 0.9327, 0.6353], ["O", 0.8782, 0.3849, 0.7825], ["O", 0.6745, 0.9119, 0.5556], ["Ti", 0.6283, 0.8209, 0.8587], ["O", 0.6759, 0.6341, 0.4182], ["O", 0.372, 0.3736, 0.9884], ["O", 0.5416, 0.2105, 0.9653], ["O", 0.2315, 0.0348, 0.9528], ["O", 0.5179, 0.7298, 0.5896], ["O", 0.4983, 0.5018, 0.6028], ["O", 0.4085, 0.0429, 0.8494], ["Ta", 0.3901, 0.6199, 0.6271], ["O", 0.8053, 0.2414, 0.8398], ["Ti", 0.0921, 0.0858, 0.8266], ["O", 0.3612, 0.2177, 0.9035], ["O", 0.7092, 0.6848, 0.895], ["Ti", 0.2108, 0.2037, 0.7506], ["O", 0.4869, 0.4383, 0.7286], ["O", 0.5205, 0.6783, 0.6638], ["O", 0.5585, 0.5291, 0.5234], ["Ti", 0.7658, 0.0135, 0.7283], ["O", 0.7795, 0.7787, 0.834], ["O", 0.5141, 0.4615, 0.899], ["Ta", 0.8682, 0.6495, 0.8694], ["O", 0.3655, 0.8654, 0.9891], ["O", 0.4593, 0.9926, 0.9255], ["O", 0.9959, 0.7392, 0.8456], ["O", 0.016, 0.9914, 0.4408], ["O", 0.3885, 0.234, 0.7526], ["O", 0.0552, 0.234, 0.9642], ["O", 0.6282, 0.0826, 0.6167], ["Ti", 0.7516, 0.8284, 0.514], ["Ti", 0.1129, 0.6164, 0.9336], ["Ti", 0.0906, 0.5498, 0.6241], ["Ti", 0.2004, 0.5816, 0.7935], ["O", 0.1794, 0.5033, 0.9656], ["O", 0.2328, 0.6409, 0.899], ["O", 0.9611, 0.5147, 0.5253], ["O", 0.8251, 0.9649, 0.7755], ["O", 0.2457, 0.1126, 0.7063], ["O", 0.6765, 0.8513, 0.6421], ["O", 0.6176, 0.2289, 0.5084], ["O", 0.9189, 0.8109, 0.4981], ["O", 0.0164, 0.3339, 0.8835], ["O", 0.1505, 0.1598, 0.409], ["Ti", 0.0371, 0.2007, 0.9125], ["O", 0.1469, 0.3589, 0.7399], ["O", 0.075, 0.7443, 0.965], ["O", 0.7064, 0.0184, 0.9603], ["O", 0.6075, 0.1409, 0.7956], ["O", 0.5613, 0.8491, 0.8114], ["Ta", 0.5857, 0.921, 0.6007], ["Ti", 0.4542, 0.3805, 0.7762], ["Ti", 0.5878, 0.0899, 0.931], ["O", 0.8712, 0.377, 0.9865], ["Ti", 0.4276, 0.114, 0.8057], ["Ti", 0.9723, 0.38, 0.8328], ["O", 0.737, 0.9835, 0.486]]}, "structure_after_r2scan": {"lattice_angstrom": [[10.88, 0.0, 0.0], [0.0, 10.88, 0.0], [0.0, 0.0, 34.247]], "sites_fractional": [["Si", 0.0451, 0.051, 0.3988], ["Si", 0.2508, 0.2474, 0.3885], ["Si", 0.9651, 0.4665, 0.3819], ["Si", 0.2461, 0.7838, 0.4007], ["Si", 0.4686, 0.9744, 0.4019], ["Si", 0.7696, 0.2698, 0.3963], ["Si", 0.4417, 0.4604, 0.4023], ["Si", 0.7542, 0.7332, 0.3948], ["Si", 0.1279, 0.3741, 0.3515], ["Si", 0.3813, 0.1157, 0.3562], ["Si", 0.1263, 0.893, 0.3569], ["Si", 0.3584, 0.6252, 0.3643], ["Si", 0.6107, 0.3755, 0.3628], ["Si", 0.8793, 0.1273, 0.3594], ["Si", 0.6215, 0.8725, 0.3626], ["Si", 0.8718, 0.6273, 0.3505], ["Si", 0.9947, 0.246, 0.3158], ["Si", 0.2529, 0.0022, 0.3155], ["Si", 0.0066, 0.7575, 0.3172], ["Si", 0.2522, 0.5082, 0.317], ["Si", 0.5028, 0.2486, 0.3183], ["Si", 0.7487, 0.9975, 0.3205], ["Si", 0.4961, 0.7454, 0.3214], ["Si", 0.739, 0.4907, 0.3176], ["Si", 0.125, 0.125, 0.278], ["Si", 0.375, 0.375, 0.278], ["Si", 0.125, 0.625, 0.278], ["Si", 0.375, 0.875, 0.278], ["Si", 0.625, 0.125, 0.278], ["Si", 0.875, 0.375, 0.278], ["Si", 0.625, 0.625, 0.278], ["Si", 0.875, 0.875, 0.278], ["Si", 0.0, 0.0, 0.2383], ["Si", 0.25, 0.25, 0.2383], ["Si", 0.0, 0.5, 0.2383], ["Si", 0.25, 0.75, 0.2383], ["Si", 0.5, 0.0, 0.2383], ["Si", 0.75, 0.25, 0.2383], ["Si", 0.5, 0.5, 0.2383], ["Si", 0.75, 0.75, 0.2383], ["Si", 0.125, 0.375, 0.1985], ["Si", 0.375, 0.125, 0.1985], ["Si", 0.125, 0.875, 0.1985], ["Si", 0.375, 0.625, 0.1985], ["Si", 0.625, 0.375, 0.1985], ["Si", 0.875, 0.125, 0.1985], ["Si", 0.625, 0.875, 0.1985], ["Si", 0.875, 0.625, 0.1985], ["Si", 0.0, 0.25, 0.1588], ["Si", 0.25, 0.0, 0.1588], ["Si", 0.0, 0.75, 0.1588], ["Si", 0.25, 0.5, 0.1588], ["Si", 0.5, 0.25, 0.1588], ["Si", 0.75, 0.0, 0.1588], ["Si", 0.5, 0.75, 0.1588], ["Si", 0.75, 0.5, 0.1588], ["Si", 0.125, 0.125, 0.1191], ["Si", 0.375, 0.375, 0.1191], ["Si", 0.125, 0.625, 0.1191], ["Si", 0.375, 0.875, 0.1191], ["Si", 0.625, 0.125, 0.1191], ["Si", 0.875, 0.375, 0.1191], ["Si", 0.625, 0.625, 0.1191], ["Si", 0.875, 0.875, 0.1191], ["Si", 0.9992, 0.006, 0.0797], ["Si", 0.2511, 0.2433, 0.0803], ["Si", 0.9989, 0.5033, 0.0796], ["Si", 0.2474, 0.7513, 0.0793], ["Si", 0.5034, 0.9977, 0.0785], ["Si", 0.7485, 0.2492, 0.079], ["Si", 0.4999, 0.5025, 0.0796], ["Si", 0.7509, 0.7455, 0.0783], ["Si", 0.122, 0.3691, 0.0437], ["Si", 0.3757, 0.1216, 0.039], ["Si", 0.1294, 0.888, 0.0407], ["Si", 0.3677, 0.6202, 0.0399], ["Si", 0.6261, 0.3792, 0.0401], ["Si", 0.8724, 0.1245, 0.0381], ["Si", 0.6234, 0.8658, 0.0379], ["Si", 0.8781, 0.625, 0.0364], ["Si", 0.9789, 0.2766, 0.0022], ["Si", 0.2758, 0.979, 0.9969], ["Si", 0.9901, 0.7814, 0.0032], ["Si", 0.2642, 0.4654, 0.0038], ["Si", 0.4791, 0.273, 0.0035], ["Si", 0.773, 0.9703, 0.0008], ["Si", 0.4721, 0.7584, 0.9998], ["Si", 0.7681, 0.4779, 0.9979], ["O", 0.4211, 0.9564, 0.5949], ["Ta", 0.0731, 0.0445, 0.6868], ["O", 0.1024, 0.489, 0.8204], ["O", 0.9672, 0.5979, 0.9129], ["Ti", 0.6177, 0.5813, 0.4665], ["Ti", 0.4375, 0.1012, 0.7064], ["Ti", 0.9295, 0.3246, 0.6511], ["O", 0.0074, 0.1799, 0.6566], ["O", 0.2545, 0.548, 0.6034], ["Ti", 0.6328, 0.1842, 0.657], ["O", 0.4963, 0.7343, 0.8787], ["Ti", 0.3276, 0.7503, 0.869], ["O", 0.9621, 0.4332, 0.609], ["O", 0.0988, 0.8751, 0.706], ["O", 0.1528, 0.6113, 0.7423], ["O", 0.3409, 0.3479, 0.4111], ["Ta", 0.8889, 0.5546, 0.567], ["O", 0.8866, 0.722, 0.6855], ["O", 0.3435, 0.4853, 0.7882], ["Ti", 0.5094, 0.5933, 0.7124], ["O", 0.6865, 0.9698, 0.8797], ["Ti", 0.616, 0.586, 0.5749], ["O", 0.9627, 0.75, 0.7639], ["O", 0.4199, 0.9642, 0.6766], ["O", 0.6774, 0.6013, 0.7123], ["Ti", 0.6456, 0.1071, 0.4708], ["Ti", 0.1933, 0.4903, 0.6985], ["Ti", 0.6623, 0.384, 0.5195], ["O", 0.9268, 0.0186, 0.8445], ["O", 0.8811, 0.8733, 0.9874], ["O", 0.7407, 0.5957, 0.6233], ["O", 0.1664, 0.0014, 0.6416], ["Ti", 0.7999, 0.0977, 0.8687], ["O", 0.2741, 0.7109, 0.8195], ["Ti", 0.0316, 0.7285, 0.7143], ["O", 0.867, 0.7923, 0.4202], ["O", 0.4587, 0.7119, 0.746], ["O", 0.1361, 0.4027, 0.6592], ["O", 0.7423, 0.4332, 0.5638], ["Ti", 0.9676, 0.2993, 0.7426], ["O", 0.0543, 0.1408, 0.7364], ["O", 0.1463, 0.1103, 0.8804], ["O", 0.4476, 0.2831, 0.8277], ["O", 0.767, 0.2847, 0.6497], ["Ti", 0.4901, 0.3006, 0.8805], ["O", 0.6419, 0.7383, 0.4866], ["O", 0.271, 0.8956, 0.8831], ["O", 0.669, 0.8725, 0.7281], ["Ti", 0.5366, 0.8543, 0.7595], ["Ta", 0.7353, 0.2642, 0.7903], ["O", 0.8965, 0.0, 0.6937], ["O", 0.3464, 0.5444, 0.6792], ["O", 0.6312, 0.0982, 0.7031], ["O", 0.0472, 0.2316, 0.8064], ["O", 0.5172, 0.0456, 0.4407], ["Ti", 0.5928, 0.5944, 0.923], ["Ta", 0.7254, 0.6931, 0.6669], ["O", 0.8756, 0.3773, 0.4062], ["Ti", 0.9931, 0.8285, 0.4524], ["O", 0.723, 0.4525, 0.476], ["Ti", 0.3216, 0.0439, 0.9051], ["O", 0.7006, 0.5224, 0.9575], ["O", 0.4716, 0.2167, 0.6686], ["O", 0.9295, 0.3892, 0.7009], ["O", 0.0107, 0.6537, 0.5943], ["Ta", 0.94, 0.8587, 0.8055], ["O", 0.6281, 0.2015, 0.8894], ["O", 0.5135, 0.689, 0.9595], ["O", 0.8159, 0.1963, 0.7444], ["O", 0.3611, 0.8744, 0.4145], ["O", 0.4783, 0.5126, 0.4452], ["O", 0.7326, 0.199, 0.436], ["O", 0.4513, 0.0016, 0.7574], ["O", 0.1458, 0.7572, 0.436], ["O", 0.2526, 0.1215, 0.7991], ["O", 0.3066, 0.7674, 0.6335], ["O", 0.0933, 0.9412, 0.8012], ["O", 0.1039, 0.6208, 0.6729], ["O", 0.8866, 0.1375, 0.9111], ["O", 0.6295, 0.3969, 0.79], ["O", 0.7643, 0.6761, 0.5512], ["O", 0.8597, 0.5041, 0.8445], ["Ti", 0.317, 0.9294, 0.6358], ["O", 0.8905, 0.3836, 0.781], ["O", 0.6784, 0.9065, 0.556], ["Ti", 0.6368, 0.8216, 0.8589], ["O", 0.6777, 0.6296, 0.4183], ["O", 0.3742, 0.3728, 0.9892], ["O", 0.5458, 0.2122, 0.9658], ["O", 0.2405, 0.034, 0.954], ["O", 0.5214, 0.7233, 0.59], ["O", 0.5078, 0.4965, 0.6041], ["O", 0.4213, 0.0447, 0.8498], ["Ta", 0.3984, 0.6162, 0.6269], ["O", 0.8159, 0.2445, 0.8387], ["Ti", 0.1012, 0.0868, 0.8278], ["O", 0.3713, 0.2183, 0.9037], ["O", 0.7161, 0.6835, 0.8947], ["Ti", 0.2154, 0.2009, 0.7518], ["O", 0.4966, 0.4337, 0.7275], ["O", 0.5299, 0.6726, 0.664], ["O", 0.5615, 0.5217, 0.5246], ["Ti", 0.775, 0.0122, 0.7283], ["O", 0.7899, 0.7823, 0.8346], ["O", 0.5223, 0.4612, 0.8989], ["Ta", 0.8767, 0.6502, 0.8692], ["O", 0.3687, 0.8625, 0.9896], ["O", 0.4671, 0.993, 0.9266], ["O", 0.0057, 0.742, 0.8462], ["O", 0.0102, 0.9905, 0.4411], ["O", 0.3954, 0.2316, 0.7523], ["O", 0.0574, 0.2327, 0.964], ["O", 0.6322, 0.075, 0.6175], ["Ti", 0.7533, 0.8257, 0.5127], ["Ti", 0.1201, 0.6211, 0.9343], ["Ti", 0.0986, 0.5466, 0.6231], ["Ti", 0.2115, 0.5839, 0.7929], ["O", 0.1829, 0.5044, 0.9657], ["O", 0.2431, 0.647, 0.9004], ["O", 0.9645, 0.5149, 0.5245], ["O", 0.8356, 0.9665, 0.7754], ["O", 0.2519, 0.1082, 0.7076], ["O", 0.6818, 0.8458, 0.6426], ["O", 0.6169, 0.2235, 0.509], ["O", 0.9196, 0.8076, 0.4988], ["O", 0.0218, 0.3381, 0.883], ["O", 0.1484, 0.158, 0.4104], ["Ti", 0.0394, 0.2043, 0.9123], ["O", 0.1525, 0.357, 0.7391], ["O", 0.0791, 0.7459, 0.9661], ["O", 0.7124, 0.0198, 0.9607], ["O", 0.6201, 0.1401, 0.7958], ["O", 0.5709, 0.8487, 0.8112], ["Ta", 0.5904, 0.913, 0.6007], ["Ti", 0.4627, 0.378, 0.7753], ["Ti", 0.5946, 0.0935, 0.9317], ["O", 0.8744, 0.3755, 0.987], ["Ti", 0.4376, 0.1131, 0.8059], ["Ti", 0.9828, 0.3825, 0.832], ["O", 0.7324, 0.978, 0.4859]]}, "definitions": "The barrier for holes is the channel's valence edge less the insulator's, and that for electrons is the insulator's conduction edge less the channel's. By our own rule, the glass's valence edge passes over one filled level for every 20 anions, which in oxides usually puts it 0.2 to 0.7 eV under the highest, and with nitrogen can put it further. Its conduction edge passes over up to as many empty levels that are spread over fewer than ten atoms.", "run_times": ["r²SCAN and HSE06 on the channel's crystal in our DFT code (8 atoms): 26 s on 16 vCPUs (Intel Xeon).", "melt, quench and vibrations of the glass with PET-MAD, 6 runs (93 atoms): 1,829 to 2,070 s each on 4 vCPUs (AMD EPYC).", "r²SCAN relaxation of the glass in our DFT code, 6 runs (93 atoms): 192 to 493 s each on 16 vCPUs (AMD EPYC, Intel Xeon).", "levels of the glass in our DFT code, once with HSE06 and twice with dielectric-dependent PBE0, 6 runs (93 atoms): 245 to 669 s each on 16 vCPUs (AMD EPYC, Intel Xeon).", "melt and quench of the insulator on the channel with PET-MAD, 10 runs (228 atoms): 620 to 2,081 s each on 16 vCPUs (AMD EPYC, Intel Xeon).", "r²SCAN relaxation of the stack in our DFT code, 10 runs (228 atoms): 152 to 495 s each on 16 vCPUs (AMD EPYC, Intel Xeon)."]}